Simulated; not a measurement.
{"material": "amorphous SiO₂/largely crystalline HfO₂ with an oxide layer of 75% Tb and 25% Sc", "family": "dipole layers between amorphous silica and largely crystalline hafnia", "design": {"dopant": "Sc", "codopant": "Tb", "share": 75}, "added_cations_1e14_per_cm2": {"Sc": 1.81, "Tb": 5.44}, "method": "Learned potentials made this structure. NEP89 quenched the two films, and PET-MAD relaxed them, and then, with every mass set to 25 u, melted the middle of the stack at 5000 K, held it at 3200 K for 4.5 ps, cooled it to 1400 K in 9 ps and then to 100 K, and relaxed it. r²SCAN in our DFT code at 500 eV (PAW, Γ point, dipole correction) then relaxed it for up to 12 steps, towards 0.12 eV/Å. Atoms tagged 0 stayed where the potentials put them, and those tagged 2 moved as one body. The undoped stacks' and crystalline oxides' values were calculated beforehand in our DFT code, with the same PAW files. A threshold shift is the vacuum step of a blank, which is the same stack with a layer of HfO₂, less this stack's. The learned potential is poor for open 4f shells, so it melted Y in place of Tb, and only the DFT relaxation tells the two apart. There Tb is trivalent, with its 4f electrons held in the core, so their levels are left out of the gap.", "check_against_measurements": "This method missed its check: for six elements, differences between mean shifts were 0.32 V off, where 0.25 was allowed and predicting no change gives 0.44. That supports a large change's direction, and not its size. The other quantities are unchecked. Measured with Sc alone, in other stacks: −0.05 V for a whole film of its oxide, with fixed charge taken out (Adachi et al., ECS Transactions 11(4), 157, 2007). No measured shift was compared for Tb.", "limits": "There is no silicon channel, gate metal or fixed charge, and the layer was put at the interface by hand. The potentials have no explicit long-range electrostatics. PET-MAD's energies favour large dipoles more than r²SCAN's do, so it probably exaggerates differences between layers. The slab's free faces can set its gap. The melt's height is fixed by an assumed volume for each oxide, which the added thickness mostly repeats.", "note": "This is one small glass. Its step scatters from glass to glass by 0.6 to 1.2 V, depending on the layer, so only the mean of many is a prediction. A state's shares are as our DFT code divides it among the atoms, and another division would give other shares.", "caution": "Some of these results are doubtful; see the notes after them.", "zero_of_the_shifts": "The blank only adds HfO₂ to HfO₂, which should shift nothing, yet its vacuum step lies 0.26 ± 0.05 V from that of the stack with no layer, for an unknown cause. So the zero of these shifts is unsure by about that much, and those from the blank were mostly more negative than the measured ones. This layer's mean shift is negative from the blank and positive from the stack with no layer, so the calculation doesn't show which way it moves a threshold.", "threshold_shift_of_all_cells_V": {"mean": -0.254, "standard_error": 0.078, "cells": 127, "mean_from_the_stack_with_no_layer": 0.014}, "r2SCAN": {"vacuum_step_hafnia_less_silica_eV": -1.681, "slab_gap_eV": 3.838, "highest_filled_state_shares": {"O": 0.95, "Si": 0.03, "Hf": 0.01, "Tb": 0.02, "Sc": 0.0}, "lowest_empty_state_shares": {"O": 0.39, "Si": 0.0, "Hf": 0.61, "Tb": 0.0, "Sc": 0.0}, "threshold_shift_V": 1.134, "largest_force_left_eV_per_angstrom": 0.094, "dopants": {"Sc": {"effective_coordination_number": 4.29, "oxygen_bond_angstrom": 2.014, "share_of_its_oxygens_on_Si": 0.57, "share_of_its_oxygens_on_Hf": 0.43}, "Tb": {"effective_coordination_number": 5.31, "oxygen_bond_angstrom": 2.263, "share_of_its_oxygens_on_Si": 0.59, "share_of_its_oxygens_on_Hf": 0.52}}, "Si_O_Si_bridges": 38, "oxygens_on_one_Si": 21, "O_O_bonds": 0}, "structure_from_the_learned_potentials": {"cell_angstrom": [10.5, 10.5, 29.0], "elements": "O O Si Si O O O O O Si O O O Si Si Si O O Si O Si O O Si O Si O Si O O O O O O O Si Si O Si O Si Si Si O O O Si Si O Si O O O O Si O O Si O O O O O O Si O O O O O Si O Hf O O O O Hf Hf Hf O O O O O Hf O Hf O Hf O O O O Hf Hf O O Hf O O O Hf Hf Hf O O O O Hf O O Hf O O Hf Hf O O O O O O O O Hf O Hf O O O O Hf O O O Hf Hf O Hf O O Hf O Tb O O Sc Tb O O O Tb Tb Tb Sc Tb O O O O O O O", "tags": "01011100010100111110101100111011011000000010000101000001101110110101001122121222111121212111222212121112122211222112112212211112111212212221121211111111111111111111", "positions_angstrom": [[4.548, 9.423, 6.201], [9.77, 3.436, 9.369], [1.286, 8.733, 8.81], [0.342, 2.194, 9.766], [2.762, 0.232, 16.663], [3.949, 8.561, 12.123], [8.358, 1.677, 8.371], [8.595, 7.397, 7.665], [8.01, 4.345, 7.476], [4.248, 5.469, 10.015], [7.079, 8.586, 5.712], [10.137, 1.004, 10.61], [4.397, 6.359, 8.588], [4.321, 5.8, 7.092], [6.42, 4.069, 17.118], [4.871, 7.315, 12.412], [9.242, 9.036, 9.866], [9.838, 1.746, 15.788], [4.212, 6.833, 15.288], [0.946, 1.65, 8.353], [9.35, 7.556, 9.117], [2.76, 8.645, 8.123], [5.996, 1.525, 9.604], [8.867, 0.458, 15.039], [8.089, 6.135, 5.485], [7.242, 4.876, 6.132], [7.4, 4.616, 12.95], [4.544, 2.312, 9.649], [10.39, 10.156, 15.019], [6.336, 0.711, 5.229], [5.072, 6.285, 11.16], [2.729, 5.263, 10.646], [6.229, 2.314, 7.269], [6.4, 7.815, 12.962], [3.327, 5.796, 16.192], [0.662, 1.818, 6.743], [0.393, 9.435, 6.136], [3.767, 2.085, 8.203], [6.037, 2.273, 5.671], [2.039, 2.406, 6.167], [8.977, 3.139, 7.94], [6.831, 1.205, 8.269], [6.675, 9.472, 13.338], [0.237, 0.528, 5.836], [6.647, 10.227, 7.648], [4.456, 2.57, 5.53], [3.451, 2.866, 6.786], [10.319, 9.879, 10.783], [1.895, 8.942, 5.694], [1.883, 4.234, 11.587], [9.952, 2.892, 6.658], [6.951, 3.549, 5.16], [3.434, 4.455, 7.068], [9.718, 8.455, 5.542], [8.378, 7.651, 6.077], [3.817, 1.658, 10.898], [1.393, 2.978, 10.694], [3.227, 8.516, 6.549], [10.355, 9.341, 12.274], [0.562, 4.891, 12.3], [8.164, 1.452, 13.985], [3.613, 6.975, 6.221], [7.917, 0.088, 16.312], [4.808, 3.952, 9.787], [6.135, 9.835, 6.151], [8.682, 6.472, 10.065], [0.512, 7.299, 8.987], [9.636, 4.552, 15.621], [0.296, 9.447, 7.749], [5.799, 5.492, 6.526], [3.05, 2.616, 13.981], [1.323, 9.583, 10.164], [1.477, 0.135, 22.311], [5.312, 8.889, 21.832], [3.826, 8.761, 18.363], [0.108, 0.138, 23.784], [1.221, 5.631, 17.783], [9.314, 1.884, 23.411], [1.476, 7.135, 22.31], [9.314, 8.883, 23.414], [5.666, 7.27, 15.829], [6.355, 10.419, 12.103], [6.48, 8.852, 18.018], [6.806, 5.434, 18.018], [5.357, 7.138, 23.79], [7.843, 7.313, 18.08], [8.169, 0.134, 23.839], [9.503, 3.248, 17.066], [2.589, 1.885, 22.027], [0.402, 5.441, 19.632], [1.404, 3.715, 20.212], [5.603, 0.771, 17.938], [0.109, 7.138, 23.784], [8.168, 3.635, 23.838], [4.061, 8.883, 23.415], [6.725, 7.135, 22.316], [9.312, 6.548, 13.449], [0.061, 5.39, 21.826], [1.318, 1.142, 15.66], [7.837, 1.885, 22.028], [7.544, 2.91, 17.213], [1.308, 7.196, 20.239], [2.651, 10.431, 18.658], [1.476, 3.635, 22.31], [5.315, 9.027, 19.72], [8.168, 7.134, 23.84], [5.357, 0.137, 23.788], [7.838, 5.386, 22.027], [9.119, 1.416, 18.836], [1.875, 7.319, 16.817], [7.839, 8.884, 22.028], [5.357, 3.637, 23.79], [4.061, 5.384, 23.416], [6.299, 4.417, 15.544], [9.689, 3.927, 18.992], [4.062, 1.884, 23.417], [7.637, 0.257, 18.233], [9.423, 6.832, 19.313], [0.062, 8.889, 21.827], [5.311, 5.39, 21.832], [3.625, 5.347, 19.204], [0.108, 3.636, 23.782], [2.916, 3.636, 23.838], [6.274, 7.157, 20.082], [0.786, 7.213, 15.186], [0.264, 2.121, 19.619], [4.004, 0.04, 20.176], [6.726, 0.134, 22.316], [6.596, 0.153, 20.172], [6.213, 3.493, 20.224], [2.233, 1.18, 13.806], [2.917, 0.134, 23.838], [5.436, 5.266, 19.672], [0.061, 1.89, 21.825], [2.59, 8.885, 22.024], [1.045, 0.135, 20.006], [9.313, 5.385, 23.412], [6.725, 3.635, 22.316], [5.31, 1.89, 21.832], [5.06, 1.811, 19.592], [0.933, 2.338, 17.646], [2.916, 7.134, 23.837], [0.003, 8.67, 19.677], [2.589, 5.385, 22.026], [8.961, 5.183, 11.607], [5.492, 9.91, 14.382], [3.31, 8.187, 15.596], [0.244, 5.482, 14.346], [7.328, 6.265, 14.626], [8.443, 7.16, 16.305], [5.087, 3.575, 17.897], [3.188, 1.981, 18.897], [4.193, 0.193, 12.419], [6.654, 2.877, 13.899], [4.994, 9.529, 16.405], [9.982, 8.476, 13.924], [2.864, 3.935, 17.66], [2.729, 3.768, 12.894], [8.149, 9.395, 14.075], [8.796, 9.168, 18.802], [4.592, 2.205, 13.855], [1.168, 8.839, 18.027], [2.404, 3.015, 15.451], [4.352, 6.409, 13.716]]}, "structure_after_r2SCAN": {"cell_angstrom": [10.5, 10.5, 29.0], "elements": "O O Si Si O O O O O Si O O O Si Si Si O O Si O Si O O Si O Si O Si O O O O O O O Si Si O Si O Si Si Si O O O Si Si O Si O O O O Si O O Si O O O O O O Si O O O O O Si O Hf O O O O Hf Hf Hf O O O O O Hf O Hf O Hf O O O O Hf Hf O O Hf O O O Hf Hf Hf O O O O Hf O O Hf O O Hf Hf O O O O O O O O Hf O Hf O O O O Hf O O O Hf Hf O Hf O O Hf O Tb O O Sc Tb O O O Tb Tb Tb Sc Tb O O O O O O O", "tags": "01011100010100111110101100111011011000000010000101000001101110110101001122121222111121212111222212121112122211222112112212211112111212212221121211111111111111111111", "positions_angstrom": [[4.548, 9.423, 6.201], [9.766, 3.429, 9.379], [1.286, 8.733, 8.81], [0.349, 2.174, 9.766], [2.749, 0.141, 16.415], [3.94, 8.429, 11.997], [8.358, 1.677, 8.371], [8.595, 7.397, 7.665], [8.01, 4.345, 7.476], [4.291, 5.432, 9.96], [7.079, 8.586, 5.712], [10.143, 1.0, 10.626], [4.397, 6.359, 8.588], [4.321, 5.8, 7.092], [6.378, 4.011, 16.831], [4.921, 7.233, 12.286], [9.251, 9.05, 9.85], [9.812, 1.746, 15.442], [4.268, 6.736, 15.136], [0.946, 1.65, 8.353], [9.348, 7.567, 9.114], [2.76, 8.645, 8.123], [6.006, 1.527, 9.601], [8.852, 0.4, 14.757], [8.089, 6.135, 5.485], [7.242, 4.876, 6.132], [7.433, 4.535, 12.731], [4.559, 2.311, 9.624], [10.362, 10.081, 14.893], [6.336, 0.711, 5.229], [5.174, 6.196, 11.072], [2.769, 5.243, 10.562], [6.229, 2.314, 7.269], [6.445, 7.757, 12.79], [3.379, 5.712, 16.039], [0.662, 1.818, 6.743], [0.393, 9.435, 6.136], [3.767, 2.085, 8.203], [6.037, 2.273, 5.671], [2.039, 2.406, 6.167], [8.977, 3.139, 7.94], [6.831, 1.205, 8.269], [6.703, 9.414, 13.1], [0.237, 0.528, 5.836], [6.647, 10.227, 7.648], [4.456, 2.57, 5.53], [3.451, 2.866, 6.786], [10.332, 9.871, 10.776], [1.895, 8.942, 5.694], [1.954, 4.212, 11.516], [9.952, 2.892, 6.658], [6.951, 3.549, 5.16], [3.434, 4.455, 7.068], [9.718, 8.455, 5.542], [8.378, 7.651, 6.077], [3.812, 1.687, 10.867], [1.424, 2.962, 10.644], [3.227, 8.516, 6.549], [10.394, 9.28, 12.242], [0.642, 4.849, 12.243], [8.174, 1.366, 13.661], [3.613, 6.975, 6.221], [7.888, 0.09, 16.041], [4.877, 3.931, 9.733], [6.135, 9.835, 6.151], [8.666, 6.481, 10.043], [0.512, 7.299, 8.987], [9.505, 4.54, 15.455], [0.296, 9.447, 7.749], [5.799, 5.492, 6.526], [3.05, 2.544, 13.837], [1.338, 9.604, 10.15], [1.427, 0.032, 22.026], [5.262, 8.786, 21.547], [3.757, 8.635, 18.094], [0.058, 0.035, 23.499], [1.198, 5.541, 17.538], [9.264, 1.781, 23.126], [1.426, 7.032, 22.025], [9.264, 8.78, 23.129], [5.703, 7.218, 15.684], [6.326, 10.318, 11.85], [6.428, 8.8, 17.754], [6.826, 5.365, 17.708], [5.307, 7.035, 23.505], [7.815, 7.274, 17.74], [8.118, 0.031, 23.554], [9.424, 3.143, 16.81], [2.538, 1.782, 21.742], [0.323, 5.354, 19.352], [1.361, 3.627, 19.915], [5.574, 0.731, 17.665], [0.059, 7.034, 23.499], [8.118, 3.532, 23.553], [4.011, 8.78, 23.13], [6.675, 7.032, 22.031], [9.349, 6.458, 13.284], [0.011, 5.287, 21.542], [1.27, 1.071, 15.449], [7.786, 1.782, 21.742], [7.475, 2.826, 16.89], [1.249, 7.1, 19.96], [2.604, 10.337, 18.406], [1.426, 3.532, 22.025], [5.266, 8.906, 19.442], [8.118, 7.031, 23.556], [5.307, 0.034, 23.503], [7.787, 5.283, 21.742], [9.059, 1.359, 18.547], [1.953, 7.245, 16.664], [7.789, 8.781, 21.743], [5.307, 3.534, 23.505], [4.011, 5.281, 23.131], [6.235, 4.364, 15.266], [9.638, 3.828, 18.727], [4.011, 1.78, 23.132], [7.595, 0.182, 17.955], [9.37, 6.757, 19.003], [0.012, 8.786, 21.542], [5.26, 5.286, 21.548], [3.627, 5.308, 18.978], [0.058, 3.533, 23.497], [2.866, 3.532, 23.553], [6.254, 7.067, 19.809], [0.82, 7.126, 15.061], [0.214, 2.028, 19.346], [3.968, -0.068, 19.896], [6.676, 0.031, 22.031], [6.549, 0.044, 19.893], [6.193, 3.388, 19.946], [2.179, 1.152, 13.606], [2.866, 0.031, 23.554], [5.44, 5.174, 19.38], [0.011, 1.786, 21.54], [2.54, 8.782, 21.739], [0.998, 0.044, 19.75], [9.263, 5.282, 23.127], [6.675, 3.532, 22.031], [5.26, 1.787, 21.547], [5.02, 1.716, 19.33], [0.878, 2.188, 17.387], [2.865, 7.031, 23.552], [-0.056, 8.576, 19.397], [2.539, 5.282, 21.74], [9.042, 5.036, 11.425], [5.517, 9.847, 14.137], [3.332, 8.08, 15.356], [0.238, 5.417, 14.239], [7.333, 6.184, 14.378], [8.499, 7.224, 15.994], [5.061, 3.54, 17.646], [3.152, 1.889, 18.654], [4.157, 0.083, 12.27], [6.638, 2.789, 13.645], [4.946, 9.509, 16.147], [9.976, 8.359, 13.866], [2.813, 3.848, 17.462], [2.857, 3.738, 12.768], [8.164, 9.36, 13.852], [8.766, 9.095, 18.488], [4.574, 2.053, 13.792], [1.13, 8.772, 17.787], [2.353, 2.972, 15.27], [4.464, 6.294, 13.58]]}, "notes_on_the_results": {"known_limit": "Where our DFT code holds a lanthanide's 4f shell in the core, it uses pslibrary's PAW files with an added f projector. That projector was set by agreement with VASP, so a repeat in VASP isn't wholly independent. "}, "run_times": ["melt and quench of 2 cells with the learned potential PET-MAD, 64 runs (164 atoms): 1,965 to 4,419 s each on 4 vCPUs (AMD EPYC, Intel Xeon).", "r²SCAN relaxation in our DFT code, 128 runs (164 atoms): 109 to 863 s each on 16 vCPUs (AMD EPYC, Intel Xeon).", "HSE06 single point in our DFT code, 4 runs (164 atoms): 542 to 845 s each on 16 vCPUs (AMD EPYC, Intel Xeon)."]}